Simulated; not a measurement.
{"formula": "Ba2Pd6BiTe", "space_group": "C2/m", "property": "relaxed structure and formation energy", "method": {"name": "r²SCAN+rVV10", "program": "our DFT code"}, "notes": ["A learned potential took the relaxation's first steps, and DFT finished it. No distortion of lower symmetry was looked for, except any that an order of spins or orbitals brings, so the crystal may be unstable against one.", "The values with spin–orbit coupling rest on a further run, with no atom moved. All the others leave it out. In our tests on six compounds, our DFT code and VASP differed by 0.01 eV per atom on average in the coupling's effect on the formation energy.", "The hull is built from a list of measured and predicted phases of these elements, in the same method. Most of those were relaxed by a learned potential and then loosely by DFT, which in a few left the potential's cell as it was.", "In our tests the cohesive energies of 22 transition metals missed by 0.4 eV per atom on average, and a compound carries its elements' errors in proportion.", "Without spin–orbit coupling, which lowers free atoms of Tl, Pb, Bi and Po, the cohesive energy is too high.", "The states at the Fermi level are averaged over about 0.1 eV.", "A label such as Pd1 counts that element's sites, in the structure's order.", "Our list of phases has no other structure of this formula, so none was compared."], "structure": {"cell": {"a": 12.963, "b": 5.659, "c": 8.923, "beta": 132.68}, "sites": [["Ba", "4i", 0.2467, 0, 0.7836], ["Pd", "4i", 0.2507, 0, 0.4056], ["Pd", "8j", 0.0158, 0.2515, 0.2678], ["Bi", "2a", 0, 0, 0], ["Te", "2d", 0, 0.5, 0.5]], "relaxed_in": "r²SCAN+rVV10", "before_relaxation": {"source": "a calculated one from the Alexandria database", "space_group": "C2/m", "cell": {"a": 13.162, "b": 5.789, "c": 8.986, "beta": 132.32}, "sites": [["Ba", "4i", 0.2466, 0, 0.7812], ["Pd", "4i", 0.2508, 0, 0.4015], ["Pd", "8j", 0.0196, 0.2514, 0.2717], ["Bi", "2a", 0, 0, 0], ["Te", "2d", 0, 0.5, 0.5]]}}, "values": {"formation_energy_eV_per_atom": -0.598, "energy_above_hull_meV_per_atom": 138, "cohesive_energy_eV_per_atom": 4.22, "band_gap_eV": 0.0, "states_at_fermi_level_per_eV_per_atom": 0.36, "unenhanced_sommerfeld_coefficient_mJ_per_K2_per_mol_of_atoms": 0.86, "density_g_per_cm3": 8.63, "volume_Å3_per_atom": 24.06, "magnetic_order": "none", "formation_energy_with_spin_orbit_eV_per_atom": -0.581, "band_gap_with_spin_orbit_eV": 0.0, "states_at_fermi_level_with_spin_orbit_per_eV_per_atom": 0.37, "dimensions_of_bonding": 3, "is_polar": false, "nearest_neighbours_Å": {"Pd–Te": 2.62, "Pd–Bi": 2.67, "Ba–Pd": 3.31}, "neighbours": {"Ba": "11 Pd at 3.31 to 3.68 Å, 2 Te at 3.70 Å and 2 Bi at 3.73 Å", "Pd1": "1 Te at 2.73 Å, 6 Pd (2 at 2.77, 2 at 2.78 and 2 at 3.30 Å), 1 Bi at 2.78 Å and 3 Ba (2 at 3.31 and 1 at 3.41 Å)", "Pd2": "1 Te at 2.62 Å, 1 Bi at 2.67 Å, 4 Pd at 2.77 to 2.85 Å and 4 Ba at 3.42 to 3.68 Å", "Bi": "6 Pd (4 at 2.67 and 2 at 2.78 Å) and 4 Ba at 3.73 Å", "Te": "6 Pd (4 at 2.62 and 2 at 2.73 Å) and 4 Ba at 3.70 Å"}, "lowest_mixture_of_other_formulas": [{"formula": "Pd5Bi", "space_group": "C2/m", "share_of_atoms": 0.48, "formation_energy_eV_per_atom": -0.207, "structure_is_from": "Alexandria"}, {"formula": "BaPd2", "space_group": "Fd-3m", "share_of_atoms": 0.27, "formation_energy_eV_per_atom": -0.657, "structure_is_from": "the Materials Project"}, {"formula": "BaTe", "space_group": "Fm-3m", "share_of_atoms": 0.2, "formation_energy_eV_per_atom": -2.114, "structure_is_from": "the Materials Project"}, {"formula": "BaPd2Bi2", "space_group": "P2_1/m", "share_of_atoms": 0.05, "formation_energy_eV_per_atom": -0.706, "structure_is_from": "the Materials Project"}], "energy_above_that_mixture_meV_per_atom": 138}, "notes_on_the_results": {"notes": ["The formation energy is relative to bcc Ba, fcc Pd (ferromagnetic in r²SCAN+rVV10, unlike the real metal; the moments lower that metal by about 10 meV per Pd atom), rhombohedral Bi and trigonal Te.", "No lower state came from starting with parallel spins."], "on_the_method": {"known_error": "On compounds with a large volume per atom in our tests, it missed measured formation enthalpies by 0.06 eV per atom and volumes by 1.7% on average. Its competing phases and elements may have used any of our builds. Put on one zero, their energies agreed within 0.13 meV per atom in nine of ten, but about one magnetic run in fifty ended in another state."}}, "run_times": {"relaxation_and_ground_state": ["The learned potential PET-MAD, first guess at the structure, which DFT may not use (10 atoms): 13 s on 4 vCPUs (AMD EPYC).", "Our DFT code, r²SCAN+rVV10 single point, 2 runs (10 atoms): 20 s (160 k-points, light settings) and 23 s (45 k-points, spin-polarised) on 4 vCPUs (Intel Xeon).", "Our DFT code, r²SCAN+rVV10 single point, 3 runs (10 atoms): from 6 s (160 k-points, spin-polarised, light settings) to 19 s (360 k-points) on 16 vCPUs, summing to 38 s.", "Our DFT code, r²SCAN+rVV10 relaxation (10 atoms, 180 k-points, 6 steps): 10 s on 16 vCPUs (AMD EPYC).", "Our DFT code, r²SCAN+rVV10 single point with band energies (10 atoms, 180 k-points, bands at 276 k-points): 15 s on 16 vCPUs (AMD EPYC).", "Our DFT code, r²SCAN+rVV10 single point with density of states (10 atoms, 75 k-points, 600-point k-mesh for the density of states): 8 s on 16 vCPUs (AMD EPYC).", "Our DFT code, r²SCAN+rVV10+SOC single point with density of states (10 atoms, 75 k-points, 600-point k-mesh for the density of states): 30 s on 16 vCPUs (AMD EPYC).", "Together these used 31 vCPU-minutes."]}}